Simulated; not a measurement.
{"formula": "Ca2Pd6As3", "space_group": "P-62m", "property": "electric field gradients and quadrupole couplings", "method": {"name": "r²SCAN", "program": "dft", "known_error": "In our tests on 74 crystals, 83 quadrupole couplings of various elements lay typically 10% from the measured ones, and within 25% four times in five, though small ones can be far off."}, "notes": ["The gradients are for atoms at rest. Vzz is the tensor's principal value of largest size. A coupling is the size of eQVzz/h, for the isotope's tabulated quadrupole moment Q (Stone, IAEA, INDC(NDS)-0833, 2021). A site's number counts its element's sites in the structure's order."], "caution": "Some of these results are doubtful; see the notes after them.", "values": {"sites": {"Ca": {"Vzz_1e21_V_per_m2": 1.28, "asymmetry": 0.0, "isotope": "43Ca", "quadrupole_coupling_size_MHz": 1.27, "highest_NQR_line_MHz": 0.271}, "Pd1": {"Vzz_1e21_V_per_m2": null}, "Pd2": {"Vzz_1e21_V_per_m2": null}, "As": {"Vzz_1e21_V_per_m2": 1.83, "asymmetry": 0.81, "Vzz_axis": "along c", "isotope": "75As", "quadrupole_coupling_size_MHz": 13.8, "highest_NQR_line_MHz": 7.62}}}, "structure": {"cell": {"a": 7.352, "c": 4.347}, "sites": [["Ca", "2c", "1/3", "2/3", 0], ["Pd", "3f", 0.2136, 0, 0], ["Pd", "3g", 0.7077, 0, 0.5], ["As", "3g", 0.373, 0, 0.5]], "relaxed_in": "r²SCAN", "starting_structure": "a calculated one from the Open Quantum Materials Database"}, "ground_state": {"method": "r²SCAN", "program": "dft", "energy_above_hull_meV_per_atom": 0, "magnetic_order": "none"}, "notes_on_the_results": {"notes": ["In 10²¹ V/m², Vzz comes out as +5.65 (asymmetry 0.58) at Pd1 and −0.97 (asymmetry 0.13) at Pd2. That isn't given as a value, since it's what is left of large parts that cancel, on which our codes have disagreed.", "At As, a coarser mesh of k-points changes the gradient by 10%.", "By Löwdin's projections, As's p orbital along the axis of Vzz holds 1.23 electrons, and the two across it 1.26 each on average. These counts move charge from anions to cations, so they compare only between sites with like neighbours, and to about 0.03 electron. In our tests an imbalance of under 0.2 electron followed the gradient poorly.", "At Ca, a coarser mesh of k-points may change the gradient by up to a quarter, or by 0.04 × 10²¹ V/m² where it is small.", "Where the asymmetry is near 1, Vzz's sign and axis say little."]}, "run_times": {"this_property": ["r²SCAN single point with electric field gradients (11 atoms, 1,215 k-points): 20 s on 16 vCPUs (AMD EPYC).", "r²SCAN single point with electric field gradients (11 atoms, 588 k-points): 36 s on 4 vCPUs (AMD EPYC).", "r²SCAN single point (11 atoms, 588 k-points): 30 s on 4 vCPUs (AMD EPYC).", "Together these used 9.7 vCPU-minutes."]}}